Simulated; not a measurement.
{"formula": "AuScSnSe3", "space_group": "Pnma", "property": "relaxed structure and formation energy", "method": {"name": "r²SCAN+rVV10", "program": "dft"}, "notes": ["A learned potential took the relaxation's first steps, and DFT finished it. No distortion of lower symmetry was looked for, except any that an order of spins or orbitals brings, so the crystal may be unstable against one.", "The values with spin–orbit coupling rest on a further run, with no atom moved. All the others leave it out.", "The hull is built from a list of measured and predicted phases of these elements, in the same method. Most of those were relaxed by a learned potential and then loosely by DFT, which in a few left the potential's cell as it was.", "In our tests the cohesive energies of 22 transition metals missed by 0.4 eV per atom on average, and a compound carries its elements' errors in proportion.", "A label such as Se1 counts that element's sites, in the structure's order.", "The formation energy is relative to fcc Au, hcp Sc (ferromagnetic in r²SCAN+rVV10, unlike the real metal; the moments lower that metal by about 40 meV per Sc atom), grey Sn and trigonal Se.", "Our list of phases has no other structure of this formula, so none was compared."], "caution": "Some of these results are doubtful; see the notes after them.", "structure": {"cell": {"a": 9.933, "b": 3.944, "c": 14.988}, "sites": [["Au", "4c", 0.1865, 0.25, 0.1498], ["Sc", "4c", 0.161, 0.25, 0.4618], ["Sn", "4c", 0.0136, 0.25, 0.7978], ["Se", "4c", 0.1595, 0.25, 0.9893], ["Se", "4c", 0.2894, 0.25, 0.2972], ["Se", "4c", 0.5028, 0.25, 0.8924]], "relaxed_in": "r²SCAN+rVV10", "before_relaxation": {"source": "a calculated one from the Open Quantum Materials Database", "space_group": "Pnma", "cell": {"a": 9.946, "b": 4.015, "c": 15.136}, "sites": [["Au", "4c", 0.1922, 0.25, 0.1502], ["Sc", "4c", 0.1617, 0.25, 0.4644], ["Sn", "4c", 0.01, 0.25, 0.7962], ["Se", "4c", 0.1596, 0.25, 0.9899], ["Se", "4c", 0.2917, 0.25, 0.2993], ["Se", "4c", 0.4992, 0.25, 0.8937]]}}, "values": {"formation_energy_eV_per_atom": -0.968, "energy_above_hull_meV_per_atom": 46, "cohesive_energy_eV_per_atom": 4.23, "band_gap_eV": 0.08, "gap_is_direct": false, "least_direct_gap_eV": 1.03, "density_g_per_cm3": 6.76, "volume_Å3_per_atom": 24.47, "magnetic_order": "none", "formation_energy_with_spin_orbit_eV_per_atom": -0.96, "band_gap_with_spin_orbit_eV": 0.05, "least_direct_gap_with_spin_orbit_eV": 0.99, "dimensions_of_bonding": 3, "is_polar": false, "nearest_neighbours_Å": {"Au–Se": 2.42, "Sc–Se": 2.69, "Sn–Se": 2.78}, "neighbours": {"Au": "2 Se at 2.42 and 2.43 Å (162° apart) and 2 Sn at 2.91 Å", "Sc": "6 Se (3 at 2.69, 2 at 2.76 and 1 at 2.78 Å) [ScSe₆ octahedron, angles 80 to 105°]", "Sn": "4 Se (2 at 2.78, 1 at 2.85 and 1 at 3.22 Å) and 2 Au at 2.91 Å [SnSe₄, all to one side, with angles of 72, 90, 91 and 155°]", "Se1": "1 Au at 2.42 Å, 2 Sc at 2.69 Å and 1 Sn at 3.22 Å", "Se2": "1 Au at 2.43 Å, 1 Sc at 2.78 Å and 2 Sn at 2.78 Å", "Se3": "3 Sc (1 at 2.69 and 2 at 2.76 Å) and 1 Sn at 2.85 Å"}, "shortest_distances_of_other_pairs_Å": {"Au–Sc": 3.76, "Sc–Sc": 3.93, "Au–Au": 3.94, "Sn–Sn": 3.94}, "lowest_mixture_of_other_formulas": [{"formula": "Sc2Se3", "space_group": "Fddd", "share_of_atoms": 0.417, "formation_energy_eV_per_atom": -1.976, "structure_is_from": "the Materials Project"}, {"formula": "SnSe2", "space_group": "P-3m1", "share_of_atoms": 0.25, "formation_energy_eV_per_atom": -0.443, "structure_is_from": "the Materials Project"}, {"formula": "SnSe", "space_group": "Pnma", "share_of_atoms": 0.167, "formation_energy_eV_per_atom": -0.478, "structure_is_from": "the Materials Project"}, {"formula": "Au", "share_of_atoms": 0.167}], "energy_above_that_mixture_meV_per_atom": 46}, "notes_on_the_results": {"notes": ["With a gap as narrow as this crystal's, r²SCAN+rVV10 can put the wrong valley lowest, as it does in Ge.", "Through its 6 Se, Sc shares edges with 4 Sc and 2 Sn, and corners with 3 Sn. Through its 4 Se, Sn shares edges with 2 Sc, and corners with 3 Sc and 2 Sn (Sn–Se–Sn 90°). That count leaves out Au.", "No moments survive from a start with parallel spins.", "The band gap is indirect, from a point near k = (0.11, 0, 0.04) to a point near k = (0, 0.45, 0). The least direct gap lies at a point near k = (0.15, 0, 0.04). Here k is in the reciprocal axes of the conventional cell.", "In r²SCAN+rVV10, a gap as narrow as this crystal's is often half the real one, or less."], "on_the_method": {"known_error": "On compounds with a large volume per atom in our tests, it missed measured formation enthalpies by 0.06 eV per atom and volumes by 1.7% on average. Its competing phases and elements may have used any of our builds. Put on one zero, their energies agreed within 0.13 meV per atom in nine of ten, but about one magnetic run in fifty ended in another state."}}, "run_times": {"relaxation_and_ground_state": ["The learned potential PET-MAD, first guess at the structure, which DFT may not use (24 atoms): 11 s on 4 vCPUs (AMD EPYC).", "r²SCAN+rVV10 single point, 4 runs (24 atoms): from 7 s (20 k-points, spin-polarised, light settings) to 20 s (96 k-points) on 16 vCPUs (AMD EPYC), summing to 61 s.", "r²SCAN+rVV10 single point, 2 runs (24 atoms, 20 k-points): 16 s (light settings) and 21 s on 4 vCPUs (AMD EPYC).", "r²SCAN+rVV10 relaxation (24 atoms, 36 k-points, 8 steps): 39 s on 16 vCPUs (AMD EPYC).", "r²SCAN+rVV10 single point with band energies, 4 runs (24 atoms, 48 k-points): from 16 s (bands at 28 k-points) to 31 s (bands at 78 k-points) on 16 vCPUs (AMD EPYC), summing to 92 s.", "r²SCAN+rVV10+SOC single point with band energies (24 atoms, 20 k-points, bands at 15 k-points): 40 s on 16 vCPUs (AMD EPYC).", "Together these used 65 vCPU-minutes."]}}